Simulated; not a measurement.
{"film": "amorphous In–Ga–Zn oxide (In:Ga:Zn = 3:1:1)", "defect": "none", "method": "Plane-wave PAW DFT in VASP 6.6.1, with the potentials In_d, Ga_d_GW, Zn, O and H, at 450 eV, in a periodic amorphous cell of about 72 metal atoms, made self-consistent at the one k-point (¼, ¼, ¼). Each run begins with a rough one in PBEsol, which in a charged cell gives a BRMIX warning, as it starts from neutral atoms. Every run is a single point at a structure that r²SCAN relaxed in our DFT code, in a cell that a learned potential had quenched. The O K edge is the absorption of X-rays by one O's 1s electron, in the dipole approximation, as the mean of three polarisations. The cell is made self-consistent, without spin, with a whole 1s electron or half of one taken from that O and from the cell, in the meta-GGA r²SCAN or LAK. With that density held, the empty levels are found at four special k-points. A line's energy is its level, plus the cost in total energy of the whole hole in the same functional, plus one constant for each method, which puts crystalline ZnO's highest peak at 537.6 eV, the median of seven published spectra, which span 1.1 eV. Lines are Gaussians, 1 eV wide at half height, and there are no vibrations or excitations of a second electron. Everything is for 528 to 548 eV. The edge is where the cross-section first reaches 0.25 Mb, the mean energy is weighted by it, and a peak is a maximum that stands out by 3% of the highest. An initial-state shift is the depth of r²SCAN's 1s level with no hole, less the mean in the perfect cell. The O were drawn at random. In, Ga and Zn count as bonded to O within 2.65, 2.35 and 2.5 Å, and to H within 2.45, 2.2 and 2.25, and H to O within 1.3.", "film's_making": "The film is modelled by 8 cubic, periodic and stoichiometric cells of 168 atoms, with no surface and no hydrogen of their own. A learned potential cooled each from a melt, at 10 K/ps from 1,900 to 700 K, at no pressure. r²SCAN relaxed the cells to zero pressure, though a cube keeps a shear stress of about 1 GPa, and aged them: it put a vacancy (neutral, and +2) or a proton at each O, or a hydride beside each metal atom, relaxed, undid that and relaxed again, and kept any form that was over 0.04 eV lower with no O–O or metal–metal bond. A wider search can still find lower ones. A sputtered or ALD film isn't made so, and its structure may differ.", "known_errors": "At three sites in r²SCAN with a whole hole, a 3×3×3 mesh in place of the four k-points changed the cross-section by 1% on average, and moved the edge and peaks by at most 0.1 eV, though a faint peak can come or go. No larger cell was tried, and no second code has repeated a spectrum.", "lab_check": "Six measured peaks of crystalline β-Ga₂O₃, In₂O₃ and Mg(OH)₂ were compared with our nearest ones. On the scale that we had fixed beforehand, from the highest peaks of ZnO and MgO, r²SCAN's with a whole hole were 1.0 eV off on average, or 30% of the peaks' spacing, which misses our bar of 15%. That matched different peaks of MgO, so after seeing the spectra we set the scale here on ZnO alone. On it the miss is 0.5 eV (15%) with a whole hole in either functional, which is no fresh test. Half a hole does as well on the oxides, but gives no separate first peak in the hydroxide. The heights weren't checked, and we found no measured spectrum of a film like these or of a defect.", "summary_of": "O K edges", "density_g/cm³": 6.27, "cells": 8, "the edge of an O drawn at random, in eV": {"values": 64, "mean": {"r²SCAN, whole hole": 531.82, "r²SCAN, half a hole": 531.72, "LAK, whole hole": 531.79}, "standard_deviation": {"r²SCAN, whole hole": 0.41, "r²SCAN, half a hole": 0.46, "LAK, whole hole": 0.42}, "least": {"r²SCAN, whole hole": 530.67, "r²SCAN, half a hole": 530.55, "LAK, whole hole": 530.61}, "most": {"r²SCAN, whole hole": 532.84, "r²SCAN, half a hole": 533.06, "LAK, whole hole": 532.82}, "mean_by_the_atom's_neighbours,_or_for_a_hydroxyl's_H_by_its_O's": {"In2Ga (15 values)": {"r²SCAN, whole hole": 531.9, "r²SCAN, half a hole": 531.83, "LAK, whole hole": 531.89}, "In2GaZn (7 values)": {"r²SCAN, whole hole": 532.1, "r²SCAN, half a hole": 531.98, "LAK, whole hole": 532.06}, "In2Zn2 (5 values)": {"r²SCAN, whole hole": 531.69, "r²SCAN, half a hole": 531.55, "LAK, whole hole": 531.66}, "In3 (9 values)": {"r²SCAN, whole hole": 531.24, "r²SCAN, half a hole": 531.12, "LAK, whole hole": 531.19}, "In3Ga (9 values)": {"r²SCAN, whole hole": 532.0, "r²SCAN, half a hole": 531.86, "LAK, whole hole": 531.96}, "In3Zn (5 values)": {"r²SCAN, whole hole": 531.85, "r²SCAN, half a hole": 531.75, "LAK, whole hole": 531.82}, "In4 (6 values)": {"r²SCAN, whole hole": 531.58, "r²SCAN, half a hole": 531.43, "LAK, whole hole": 531.55}}}, "the mean energy of an O drawn at random, in eV": {"values": 64, "mean": {"r²SCAN, whole hole": 538.4, "r²SCAN, half a hole": 538.61, "LAK, whole hole": 538.38}, "standard_deviation": {"r²SCAN, whole hole": 0.23, "r²SCAN, half a hole": 0.28, "LAK, whole hole": 0.23}, "least": {"r²SCAN, whole hole": 537.89, "r²SCAN, half a hole": 537.95, "LAK, whole hole": 537.88}, "most": {"r²SCAN, whole hole": 539.01, "r²SCAN, half a hole": 539.31, "LAK, whole hole": 538.99}, "mean_by_the_atom's_neighbours,_or_for_a_hydroxyl's_H_by_its_O's": {"In2Ga (15 values)": {"r²SCAN, whole hole": 538.39, "r²SCAN, half a hole": 538.65, "LAK, whole hole": 538.37}, "In2GaZn (7 values)": {"r²SCAN, whole hole": 538.57, "r²SCAN, half a hole": 538.83, "LAK, whole hole": 538.55}, "In2Zn2 (5 values)": {"r²SCAN, whole hole": 538.42, "r²SCAN, half a hole": 538.62, "LAK, whole hole": 538.39}, "In3 (9 values)": {"r²SCAN, whole hole": 538.28, "r²SCAN, half a hole": 538.38, "LAK, whole hole": 538.25}, "In3Ga (9 values)": {"r²SCAN, whole hole": 538.46, "r²SCAN, half a hole": 538.7, "LAK, whole hole": 538.46}, "In3Zn (5 values)": {"r²SCAN, whole hole": 538.23, "r²SCAN, half a hole": 538.4, "LAK, whole hole": 538.21}, "In4 (6 values)": {"r²SCAN, whole hole": 538.21, "r²SCAN, half a hole": 538.31, "LAK, whole hole": 538.21}}}, "film's_spectrum,_as_the_mean_of_64_O": {"cross-section_in_Mb_at_every_0.5_eV_from_528_eV": {"r²SCAN, whole hole": "0.00 0.00 0.00 0.00 0.01 0.03 0.08 0.18 0.34 0.56 0.77 0.90 0.94 0.88 0.79 0.72 0.69 0.69 0.71 0.74 0.74 0.72 0.67 0.62 0.58 0.54 0.50 0.46 0.42 0.39 0.36 0.34 0.33 0.32 0.32 0.32 0.32 0.33 0.33 0.34 0.35", "r²SCAN, half a hole": "0.00 0.00 0.00 0.01 0.02 0.06 0.12 0.22 0.37 0.54 0.73 0.88 0.93 0.91 0.87 0.82 0.80 0.81 0.85 0.88 0.90 0.89 0.85 0.80 0.76 0.71 0.66 0.60 0.54 0.49 0.45 0.42 0.40 0.39 0.38 0.37 0.38 0.38 0.38 0.38 0.38", "LAK, whole hole": "0.00 0.00 0.00 0.00 0.01 0.03 0.09 0.19 0.35 0.56 0.76 0.89 0.92 0.87 0.78 0.71 0.67 0.67 0.69 0.71 0.71 0.68 0.64 0.60 0.56 0.52 0.49 0.45 0.42 0.38 0.36 0.34 0.33 0.32 0.31 0.32 0.32 0.32 0.33 0.33 0.34"}, "peaks_in_eV_(and_Mb)": {"r²SCAN, whole hole": "533.9 (0.94), 537.8 (0.75)", "r²SCAN, half a hole": "534.0 (0.93), 538.1 (0.90)", "LAK, whole hole": "533.9 (0.92), 537.7 (0.71)"}, "edge_eV": {"r²SCAN, whole hole": 531.73, "r²SCAN, half a hole": 531.61, "LAK, whole hole": 531.7}, "mean_energy_eV": {"r²SCAN, whole hole": 538.4, "r²SCAN, half a hole": 538.61, "LAK, whole hole": 538.38}}}